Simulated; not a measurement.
{"formula": "Ra4Cu2Sc2O9", "space_group": "Fmmm", "property": "Bader charges", "method": {"name": "r²SCAN+U (U = 3 eV on Cu), with Bader's analysis of the density", "program": "our DFT code", "known_error": "In our tests on over 100 crystals, our DFT code's and VASP's mean charges of an element differed by 0.01 e in the median, and by about 0.3 e at most, in perchlorates, where our DFT code's match a calculation with all the electrons."}, "notes": ["Sites are numbered by element in the order of the structure's list, and are given only where an element's atoms differ by 0.05 e or more.", "A Bader charge is not an oxidation state: in a salt it's usually smaller, and in an alloy it also counts how the atoms share the space.", "Our own script averages the atoms' charges, and gives any maximum of the density on a bond between two like atoms of a non-metal or metalloid to those atoms.", "The values leave out spin–orbit coupling.", "The remaining notes are on the crystal's structure and ground state.", "Nearly all the compounds of Ra from which the hull is built are copies of like elements' compounds, so a missing competing phase is likelier than usual.", "In our tests on ten oxides and oxychlorides of divalent Cu, the gap in r²SCAN with a U missed measured ones by 0.4 eV on average, and was from 1.0 too narrow to 0.4 too wide.", "r²SCAN+U can choose the wrong magnetic order, or give one to a crystal that really has none."], "values": {"mean_charges_e": {"Ra": 1.57, "Cu": 0.87, "Sc": 2.07, "O": -1.35}, "charges_of_unlike_sites_e": {"O1": -1.19, "O2": -1.43, "O3": -1.43, "O4": -1.31}, "mean_basin_volumes_Å3": {"Ra": 27.0, "Cu": 16.1, "Sc": 8.4, "O": 14.1}}, "structure": {"cell": {"a": 8.401, "b": 8.477, "c": 15.976}, "sites": [["Ra", "16n", 0.247, 0, 0.1302], ["Cu", "8h", 0, 0.2237, 0], ["Sc", "8c", 0, 0.25, 0.25], ["O", "4a", 0, 0, 0], ["O", "8f", 0.25, 0.25, 0.25], ["O", "8i", 0, 0, 0.2449], ["O", "16m", 0, 0.2327, 0.3882]], "relaxed_in": "r²SCAN+U (U = 3 eV on Cu)", "starting_structure": "a guess, made by putting other elements into another crystal's structure, with its cell estimated from like compounds, by learned potentials and a fit to DFT's volumes"}, "ground_state": {"method": "r²SCAN+U", "program": "our DFT code", "energy_above_hull_meV_per_atom": 0, "magnetic_order": "antiferromagnetic"}, "run_times": {"this_property": ["Our DFT code, r²SCAN+U single point with Bader charges (34 atoms, 80 k-points, spin-polarised): 2.1 min on 16 vCPUs (Intel Xeon)."]}}